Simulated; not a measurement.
{"formula": "BaAu2F12", "space_group": "P-43m", "property": "refractive index and optical absorption", "method": {"name": "r²SCAN by independent particles, moved to HSE06's gap, without excitons, local fields, phonons or spin–orbit coupling", "program": "dft", "known_error": "In our tests on 54 crystals with direct gaps over 1.2 eV, it missed the refractive index measured below the gap by 3% on average, while Abbe numbers were about a quarter too high, and absorption near the edge was often only half the measured."}, "notes": ["If p, d or f levels of Au form a band edge, spin–orbit coupling mixes them, which can brighten a weak or forbidden transition, though not one that parity forbids.", "If this gap lies between the filled and the empty d levels of Au, excitations within that shell can absorb light far below it.", "The onsets share the error of HSE06's gap. In our one test on a compound with trivalent Cu, Ag or Au, the mixed-valent AgO, HSE06's gap was a few tenths of an eV narrower than the measured one, though it often overstates other metals' gaps between d levels.", "The remaining notes are on the crystal's structure and ground state.", "A real form can lie above another if it is made at high pressure or temperature. DFT can also misrank two forms, as r²SCAN puts rutile above anatase, and hcp Co above bcc.", "In our tests on compounds of Rh, Ir, Pd, Pt or Au with oxygen or a halogen, the gap in r²SCAN was typically 30 to 50% narrower than HSE06's, which may itself be too wide.", "With spin–orbit coupling a gap in r²SCAN is usually too narrow, so it needn't be nearer the real one than the gap without."], "caution": "Some of these results are doubtful; see the notes after them.", "values": {"refractive_index_at_long_wavelengths": 1.64, "electronic_permittivity": 2.68, "refractive_index_at_589_nm": 1.67, "abbe_number": 25, "onset_of_direct_absorption_at_1_per_μm_eV": 3.65, "onset_above_band_gap_eV": 0.07, "onset_of_direct_absorption_at_10_per_μm_eV": 5.41, "direct_absorption_at_589_nm_per_μm": 0, "efficiency_of_an_ideal_solar_cell_0.5_μm_thick_by_direct_absorption_percent": 0.7}, "structure": {"cell": {"a": 10.267}, "sites": [["Ba", "1a", 0, 0, 0], ["Ba", "3d", 0.5, 0, 0], ["Au", "4e", 0.2141, 0.2141, 0.2141], ["Au", "4e", 0.7164, 0.7164, 0.7164], ["F", "12i", 0.0858, 0.0858, 0.2654], ["F", "12i", 0.1578, 0.1578, 0.6496], ["F", "12i", 0.3356, 0.3356, 0.1507], ["F", "12i", 0.4049, 0.4049, 0.7804]], "relaxed_in": "r²SCAN", "starting_structure": "a measured one from the Crystallography Open Database"}, "ground_state": {"method": "r²SCAN", "program": "dft", "energy_above_hull_meV_per_atom": 39, "magnetic_order": "none"}, "notes_on_the_results": {"notes": ["Every transition is moved up by 1.64 eV, which makes the least direct gap 3.58 eV, as in HSE06. That is also its band gap.", "The transition across r²SCAN's least direct gap, at Γ, is forbidden or nearly so: its Kane energy 2|p|²/m is under 0.01 eV. The first transition at that point whose mean Kane energy is 1 eV or more lies 2.43 eV higher.", "Up to 11 eV, the mean ε₂, smoothed, has 5 peaks, of which the lowest in energy and the most prominent are 0.22 at 3.8 eV, 0.90 at 5.5 eV, 4.0 at 6.4 eV and 9.8 at 7.3 eV.", "Spin–orbit coupling, which is left out, narrows the least direct gap by 0.18 eV, and may move the onsets by as much.", "In hindsight, the test on AgO probably shows no error of HSE06's.", "The remaining notes are on the crystal's structure and ground state.", "The crystal's relaxation moved far from the starting structure.", "Its volume ends 12% larger than in the measured structure from which it began, which is beyond the usual error.", "The crystal lies 39 meV per atom above another structure of this formula, one built by analogy with a form of BaSb₂F₁₂, in space group P1.", "The ground state's band edges weren't searched for again with spin–orbit coupling, so its gap with that may be too wide."]}, "run_times": {"this_property": ["HSE06 single point (60 atoms, 2×2×2 k-mesh): 34 s on 32 vCPUs (AMD EPYC).", "r²SCAN single point with independent-particle optics, 2 runs (60 atoms, 3×3×3 k-mesh): 53 s (1 k-point for the optics, 111 empty bands) and 66 min (233 empty bands) on 16 vCPUs (AMD EPYC).", "Together these used 18 vCPU-hours."]}}